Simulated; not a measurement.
{"formula": "YRhGe3", "space_group": "Pmn2_1", "property": "optical response and colour of a metal", "method": {"name": "r²SCAN", "program": "dft", "known_error": "In our tests on 21 metals, its reflectance near 633 nm missed the measured one by 4 percentage points in the median, but by 19 to 28 in copper, TiN and AuAl₂, and in an earlier test by 38 in VN."}, "notes": ["The spectrum is that of independent particles, without local fields or spin–orbit coupling. The free electrons' damping isn't calculated, but taken as 0.1 eV. The transitions between bands are smeared by 0.1 eV, and their lifetimes, which would smooth peaks and dips, are left out.", "A reflectance is a flat surface's at normal incidence, and the colour is that of its mirror reflection in daylight. They and ε are means over polarisations. The film is free-standing and has that mean ε, and the sunlight is AM1.5G. The sphere is far smaller than the wavelength, and a value for a range is a mean over photon energy.", "The lowest plasmon is taken as the first energy at which ε₁ rises through zero with an ε₂ under 2, or under 5 if that zero is sharp. The strongest peak of energy loss can lie far higher. Over 8 eV ε₁ often grazes zero, so the plasmon can be many eV wide, and another zero could have counted. Its energy hasn't been tested against measurement."], "caution": "The crystal's structure or ground state is in some doubt; see the notes after the results.", "values": {"unscreened_plasma_energy_of_free_electrons_eV": 2.27, "least_unscreened_plasma_energy_over_polarisations_eV": 1.74, "polarisation_of_plasmon_and_onset": "along a", "lowest_plasmon_eV": 16.31, "interband_onset_eV": null, "reflectance_percent": {"450 nm": 52, "550 nm": 53, "633 nm": 54, "650 nm": 55}, "permittivity_at_633_nm": {"ε1": 2.4, "ε2": 23}, "interband_ε2": {"0.5 eV": 63, "0.75 eV": 53, "1 eV": 41, "1.25 eV": 36, "1.5 eV": 26, "2 eV": 23, "3 eV": 14, "5 eV": 10}, "colour_CIELAB": {"L*": 78, "a*": -1, "b*": 2, "C*": 2}, "sunlight_absorbed_by_an_opaque_piece_percent": 43, "daylight_through_a_10_nm_film_percent": 20, "width_of_hyperbolic_range_eV": 0.0, "absorption_of_a_small_sphere_in_water_um2_per_um3": {"400 to 700 nm": 14, "700 to 1350 nm": 4.3}, "mean_interband_ε2_from_800_to_2500_nm": 43}, "structure": {"cell": {"a": 5.956, "b": 5.615, "c": 5.766}, "sites": [["Y", "2a", 0, 0.1445, 0], ["Rh", "2a", 0, 0.6159, 0.2635], ["Ge", "2a", 0, 0.9109, 0.5569], ["Ge", "4b", 0.2324, 0.3174, 0.4593]], "relaxed_in": "r²SCAN", "starting_structure": "a calculated one from the Alexandria database"}, "ground_state": {"method": "r²SCAN", "program": "dft", "energy_above_hull_meV_per_atom": 99, "magnetic_order": "none"}, "notes_on_the_results": {"notes": ["The free electrons' plasma energy is 2.27 eV (3.0 along a, 1.9 along b and 1.7 along c). The plasmon is given for light polarised along a, where the crystal conducts best. That polarisation's ε₁ first rises through zero at 0.25 eV, but with an ε₂ of 136 that is too damped to count as a plasmon. The lowest zero that is sharp, or has little loss, is the plasmon at 16.31 eV.", "For light polarised along a, the ε₂ of the transitions between bands is already over 1 at 0.3 eV, the lowest energy that is looked at, so no onset is given. A clear window, in which it stays under 1 just above the plasmon, is looked for only where the plasmon lies under 5 eV.", "At 633 nm, by axis, ε is 2.9 + 17i along a, 6.4 + 29i along b and −2.2 + 23i along c. Depending on the polarisation, it reflects 49% along a, 56% along b and 58% along c, a contrast of 9 points.", "The absorption of a small sphere of it in water has no strong, clear peak between 0.5 and 5 eV, but rises to 53 μm² per μm³ by 5 eV. The sphere's plasmon needs ε₁ near −3.5 and a small ε₂.", "From 1.06 eV to 3.03 eV, ε₁ is negative for one polarisation and positive for another, and that is the widest of several such stretches. But to count as hyperbolic it has to be larger in size than ε₂ in both, and no such range is 0.05 eV wide. Within that stretch it comes nearest at 1.24 eV, where ε is −8.2 + 31i along a, 19 + 28i along b and −4.4 + 51i along c.", "The remaining notes are on the crystal's structure and ground state.", "Another structure of this formula, one built by analogy with a form of CeRhGe₃, in space group I4mm, lies 34 meV per atom below the crystal."]}, "run_times": {"this_property": ["r²SCAN single point with independent-particle optics (10 atoms, 336 k-points, 168-point k-mesh for the optics, 147 bands, k·p interpolation between the k-points): 3.9 min on 4 vCPUs (Intel Xeon)."]}}